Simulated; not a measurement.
{"formula": "Mg5Pt6Ag", "space_group": "Immm", "property": "relaxed structure and formation energy", "method": {"name": "r²SCAN", "program": "our DFT code", "known_error": "On alloys and other crystals with few anions or none in our tests, it missed measured formation enthalpies by 0.05 eV per atom and volumes by 1.5% on average. Its competing phases and elements may have used any of our builds. Put on one zero, their energies agreed within 0.13 meV per atom in nine of ten, but about one magnetic run in fifty ended in another state."}, "notes": ["A learned potential took the relaxation's first steps, and DFT finished it. No distortion of lower symmetry was looked for, except any that an order of spins or orbitals brings, so the crystal may be unstable against one.", "The values with spin–orbit coupling rest on a further run, with no atom moved. All the others leave it out. In our tests on six compounds, our DFT code and VASP differed by 0.01 eV per atom on average in the coupling's effect on the formation energy.", "The hull is built from a list of measured and predicted phases of these elements, in the same method. Most of those were relaxed by a learned potential and then loosely by DFT, which in a few left the potential's cell as it was.", "In our tests the cohesive energies of 22 transition metals missed by 0.4 eV per atom on average, and a compound carries its elements' errors in proportion.", "The states at the Fermi level are averaged over about 0.1 eV.", "A label such as Mg1 counts that element's sites, in the structure's order.", "The formation energy is relative to hcp Mg, fcc Pt and fcc Ag.", "Our list of phases has no other structure of this formula, so none was compared."], "structure": {"cell": {"a": 4.139, "b": 7.278, "c": 12.402}, "sites": [["Mg", "2a", 0, 0, 0], ["Mg", "4i", 0, 0, 0.3419], ["Mg", "4j", 0.5, 0, 0.1706], ["Pt", "4h", 0, 0.2647, 0.5], ["Pt", "8l", 0, 0.2424, 0.1686], ["Ag", "2d", 0.5, 0, 0.5]], "relaxed_in": "r²SCAN", "before_relaxation": {"source": "a calculated one from the Alexandria database", "space_group": "Immm", "cell": {"a": 4.192, "b": 7.316, "c": 12.504}, "sites": [["Mg", "2a", 0, 0, 0], ["Mg", "4i", 0, 0, 0.3427], ["Mg", "4j", 0.5, 0, 0.171], ["Pt", "4h", 0, 0.266, 0.5], ["Pt", "8l", 0, 0.2418, 0.1689], ["Ag", "2d", 0.5, 0, 0.5]]}}, "values": {"formation_energy_eV_per_atom": -0.773, "energy_above_hull_meV_per_atom": 15, "cohesive_energy_eV_per_atom": 4.57, "band_gap_eV": 0.0, "states_at_fermi_level_per_eV_per_atom": 0.26, "unenhanced_sommerfeld_coefficient_mJ_per_K2_per_mol_of_atoms": 0.61, "density_g_per_cm3": 12.44, "volume_Å3_per_atom": 15.57, "magnetic_order": "none", "formation_energy_with_spin_orbit_eV_per_atom": -0.735, "band_gap_with_spin_orbit_eV": 0.0, "states_at_fermi_level_with_spin_orbit_per_eV_per_atom": 0.26, "dimensions_of_bonding": 3, "is_polar": false, "nearest_neighbours_Å": {"Mg–Pt": 2.69, "Pt–Ag": 2.81}, "neighbours": {"Mg1": "8 Pt (4 at 2.69 and 4 at 2.74 Å) and 4 Mg at 2.96 Å [cuboctahedron]", "Mg2": "8 Pt (2 at 2.75, 2 at 2.78 and 4 at 2.80 Å), 2 Ag at 2.85 Å and 2 Mg at 2.97 Å [cuboctahedron]", "Mg3": "8 Pt (6 at 2.72 and 2 at 2.74 Å) and 4 Mg (2 at 2.96 and 2 at 2.97 Å) [cuboctahedron]", "Pt1": "6 Mg (2 at 2.69, 2 at 2.72 and 2 at 2.75 Å), 2 Ag at 2.83 Å and 4 Pt at 2.94 Å [cuboctahedron]", "Pt2": "7 Mg at 2.72 to 2.80 Å, 1 Ag at 2.81 Å and 4 Pt (2 at 2.89 and 2 at 2.94 Å) [cuboctahedron]", "Ag": "8 Pt (4 at 2.81 and 4 at 2.83 Å) and 4 Mg at 2.85 Å [cuboctahedron]"}, "lowest_mixture_of_other_formulas": [{"formula": "MgPt", "space_group": "P4/mmm", "share_of_atoms": 0.75, "formation_energy_eV_per_atom": -0.912, "structure_is_by_analogy": true}, {"formula": "MgPt3", "space_group": "Pm-3m", "share_of_atoms": 0.167, "formation_energy_eV_per_atom": -0.625, "structure_is_from": "the Materials Project"}, {"formula": "Ag", "share_of_atoms": 0.083}], "energy_above_that_mixture_meV_per_atom": 15}, "notes_on_the_results": {"notes": ["The relaxed crystal is itself among the listed phases, one from Alexandria.", "No lower state came from starting with parallel spins."]}, "run_times": {"relaxation_and_ground_state": ["The learned potential PET-MAD, first guess at the structure, which DFT may not use (12 atoms): 10 s on 4 vCPUs (Intel Xeon).", "Our DFT code, r²SCAN single point, 5 runs (12 atoms): from 14 s (192 k-points, light settings) to 34 s (480 k-points) on 4 vCPUs (AMD EPYC), summing to 1.8 min.", "Our DFT code, r²SCAN relaxation, 2 runs (12 atoms, 5 steps): 13 s (243 k-points) and 22 s (480 k-points) on 16 vCPUs (AMD EPYC).", "Our DFT code, r²SCAN single point with band energies (12 atoms, 240 k-points, bands at 193 k-points): 14 s on 16 vCPUs (AMD EPYC).", "Our DFT code, r²SCAN single point with density of states (12 atoms, 135 k-points, 1,080-point k-mesh for the density of states): 11 s on 16 vCPUs (AMD EPYC).", "Our DFT code, r²SCAN+SOC single point with density of states (12 atoms, 135 k-points, 1,080-point k-mesh for the density of states): 51 s on 16 vCPUs (AMD EPYC).", "Together these used 38 vCPU-minutes."]}}